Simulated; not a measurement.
{"formula": "CrAsSe3", "space_group": "Pnma", "property": "magnetic ground state among collinear orders", "method": {"name": "r²SCAN+rVV10", "program": "dft", "known_error": "On insulators without a U in our tests, it told rightly whether a magnet has a net moment or is an antiferromagnet in 124 of 135, missed measured ordered moments by 0.4 μB on average, and gave an order to 9 of 22 that really have none. Its competing phases and elements may have used any of our builds. Put on one zero, their energies agreed within 0.13 meV per atom in nine of ten, but about one magnetic run in fifty ended in another state."}, "notes": ["The moments are spins alone, and a site's is that within a sphere whose radius is about 0.4 of its atom's shortest bond.", "A label such as Se1 counts that element's sites, in the structure's order.", "Without a U, the gap in r²SCAN+rVV10 of a compound with moments on an open d shell can be several times too narrow."], "caution": "Some of these results are doubtful; see the notes after them.", "structure": {"cell": {"a": 9.336, "b": 3.676, "c": 13.117}, "sites": [["Cr", "4c", 0.1547, 0.25, 0.0419], ["As", "4c", 0.0491, 0.25, 0.6464], ["Se", "4c", -0.0019, 0.25, 0.8883], ["Se", "4c", 0.1705, 0.25, 0.4797], ["Se", "4c", 0.293, 0.25, 0.2089]], "relaxed_in": "r²SCAN+rVV10", "starting_structure": "a calculated one from the Alexandria database"}, "values": {"magnetic_order": "ferromagnetic", "kind_of_order_is_decided_in_this_method": true, "net_moment_μB_per_formula_unit": 3.0, "magnetisation_T": 0.31, "site_moments_μB": {"Cr": 2.88, "As": 0.04, "Se1": -0.11, "Se2": -0.05, "Se3": -0.04}, "list_of_orders": [{"order": "parallel spins", "energy_meV_per_magnetic_atom": 0}, {"order": "spins opposed in none of the Cr–Cr pairs at 3.59 Å, all at 6.79 Å and half at 7.04 Å", "energy_meV_per_magnetic_atom": 1.8}, {"order": "spins opposed in none of the Cr–Cr pairs at 3.59 Å, none at 6.79 Å and all at 7.04 Å", "energy_meV_per_magnetic_atom": 2.2}, {"order": "spins opposed in half of the Cr–Cr pairs at 3.59 Å, half at 6.79 Å and half at 7.04 Å", "energy_meV_per_magnetic_atom": 17.2}, {"order": "spins opposed in all of the Cr–Cr pairs at 3.59 Å, all at 6.79 Å and none at 7.04 Å", "energy_meV_per_magnetic_atom": 30}]}, "ground_state": {"method": "r²SCAN+rVV10", "program": "dft", "energy_above_hull_meV_per_atom": 0}, "notes_on_the_results": {"notes": ["By their coarse meshes of k-points, the list's energies can be several meV off.", "This is the lowest state found from 18 collinear starts. The list's distances and energies, per Cr, are from rougher runs with fewer k-points, on the structure relaxed from parallel spins. With the two compared states relaxed and with the full k-points, the best other state lies 2.0 meV per Cr higher. The list leaves out further states, from +21 up."]}}